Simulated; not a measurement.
{"formula": "La3S4", "space_group": "I-43d", "property": "magnetic order and moments", "units": {"net spin moment": "μB per formula unit"}, "notes": ["The measured volume is a single paper's, mostly at room temperature, and other papers' can differ from it by 1 or 2%.", "A ground state's magnetic order is among collinear orders.", "A ground state's net spin moment is of the spins alone.", "A hybrid's magnetic order is among a few collinear orders from r²SCAN's search.", "The starting structure is a measured one from the Crystallography Open Database, with 14 atoms in the primitive cell.", "Each ground state has the lowest of a few collinear magnetic orders, which needn't be the real crystal's.", "A method without structure_from relaxed the crystal itself. Its time sums all of its runs on this crystal, with any search of magnetic orders. A method with structure_from starts from that ground state, whose runs its time leaves out, and so does one with relaxed_again_from, which then relaxes the crystal by its own method. Runs on elements and free atoms, which many crystals share, are mostly left out too. Machines differ, so like runs' times can differ severalfold. K-points are counted before symmetry."], "calculated": {"the local density approximation": [{"method": "LDA", "program": "our DFT code", "values": {"magnetic order": "none", "net spin moment": 0.0}, "volume_above_measured_percent": -6.1, "vCPU_hours": 0.38, "longest_run": "Our DFT code, LDA single point (14 atoms, 5×5×5 k-mesh, spin-polarised, light settings): 28 s on 4 vCPUs (Intel Xeon)"}], "GGAs": [{"method": "AM05", "program": "VASP 6.6.1", "values": {"magnetic order": "none", "net spin moment": 0.0}, "volume_above_measured_percent": -3.7}, {"method": "BLYP", "program": "our DFT code", "values": {"magnetic order": "none", "net spin moment": 0.0}, "volume_above_measured_percent": 7.3, "vCPU_hours": 0.47, "longest_run": "Our DFT code, BLYP single point (14 atoms, 5×5×5 k-mesh, spin-polarised, light settings): 39 s on 4 vCPUs (Intel Xeon)"}, {"method": "PBE", "program": "our DFT code", "values": {"magnetic order": "none", "net spin moment": 0.0}, "volume_above_measured_percent": 0.5, "vCPU_hours": 0.49, "longest_run": "Our DFT code, PBE single point with band energies (14 atoms, 6×6×6 k-mesh, bands at 47 k-points): 70 s on 4 vCPUs (Intel Xeon)"}, {"method": "PBEsol", "program": "our DFT code", "values": {"magnetic order": "none", "net spin moment": 0.0}, "volume_above_measured_percent": -4.1, "vCPU_hours": 0.59, "longest_run": "Our DFT code, PBEsol single point (28 atoms, 64 k-points, spin-polarised, light settings): 62 s on 16 vCPUs (Intel Xeon)"}, {"method": "revPBE", "program": "our DFT code", "values": {"magnetic order": "none", "net spin moment": 0.0}, "volume_above_measured_percent": 2.7, "vCPU_hours": 0.59, "longest_run": "Our DFT code, revPBE single point (28 atoms, 54 k-points, spin-polarised, light settings): 46 s on 16 vCPUs (Intel Xeon)"}, {"method": "RPBE", "program": "our DFT code", "values": {"magnetic order": "none", "net spin moment": 0.0}, "volume_above_measured_percent": 3.5, "vCPU_hours": 0.51, "longest_run": "Our DFT code, RPBE single point (14 atoms, 5×5×5 k-mesh, spin-polarised, light settings): 46 s on 4 vCPUs (Intel Xeon)"}], "GGAs with dispersion forces": [{"method": "BEEF-vdW", "program": "VASP 6.6.1", "qualified_as": {"magnetic order": "undecided"}, "notes": ["The ground state's runs didn't search the filling of the open d or f shell, so a state of lower energy, perhaps with a gap, may have been missed."], "values": {"magnetic order": "ferromagnetic", "net spin moment": 0.29}, "volume_above_measured_percent": 2.4}, {"method": "optB86b-vdW", "program": "VASP 6.6.1", "values": {"magnetic order": "none", "net spin moment": 0.0}, "volume_above_measured_percent": -1.6}, {"method": "optB88-vdW", "program": "VASP 6.6.1", "values": {"magnetic order": "none", "net spin moment": 0.0}, "volume_above_measured_percent": 0.4}, {"method": "PBE+D3", "program": "our DFT code", "values": {"magnetic order": "none", "net spin moment": 0.0}, "volume_above_measured_percent": -3.1, "vCPU_hours": 0.51, "longest_run": "Our DFT code, PBE+D3 single point (28 atoms, 54 k-points, spin-polarised, light settings): 44 s on 16 vCPUs (Intel Xeon)"}, {"method": "rev-vdW-DF2", "program": "VASP 6.6.1", "values": {"magnetic order": "none", "net spin moment": 0.0}, "volume_above_measured_percent": -1.4}, {"method": "revPBE+D3", "program": "our DFT code", "values": {"magnetic order": "none", "net spin moment": 0.0}, "volume_above_measured_percent": -4.3, "vCPU_hours": 0.43, "longest_run": "Our DFT code, revPBE+D3 single point (14 atoms, 5×5×5 k-mesh, spin-polarised, light settings): 31 s on 4 vCPUs (Intel Xeon)"}, {"method": "rVV10", "program": "VASP 6.6.1", "values": {"magnetic order": "none", "net spin moment": 0.0}, "volume_above_measured_percent": 2.9}, {"method": "vdW-DF-cx", "program": "VASP 6.6.1", "values": {"magnetic order": "none", "net spin moment": 0.0}, "volume_above_measured_percent": -3.1}, {"method": "vdW-DF2", "program": "VASP 6.6.1", "values": {"magnetic order": "none", "net spin moment": 0.0}, "volume_above_measured_percent": 9.7}, {"method": "vdW-DF3-opt2", "program": "VASP 6.6.1", "values": {"magnetic order": "none", "net spin moment": 0.0}, "volume_above_measured_percent": -1.9}], "meta-GGAs": [{"method": "LAK", "program": "VASP 6.6.1", "qualified_as": {"magnetic order": "undecided"}, "notes": ["The ground state's runs didn't search the filling of the open d or f shell, so a state of lower energy, perhaps with a gap, may have been missed."], "values": {"magnetic order": "ferromagnetic", "net spin moment": 0.7}, "volume_above_measured_percent": 5.5}, {"method": "MS2", "program": "VASP 6.6.1", "values": {"magnetic order": "none", "net spin moment": 0.0}, "volume_above_measured_percent": -1.1}, {"method": "revTPSS", "program": "VASP 6.6.1", "values": {"magnetic order": "none", "net spin moment": 0.0}, "volume_above_measured_percent": -0.8}, {"method": "r²SCAN", "program": "our DFT code", "values": {"magnetic order": "none", "net spin moment": 0.0}, "volume_above_measured_percent": 0.9, "vCPU_hours": 0.47, "longest_run": "Our DFT code, r²SCAN single point (28 atoms, 64 k-points, spin-polarised, light settings): 26 s on 16 vCPUs (AMD EPYC)"}, {"method": "r²SCAN", "program": "VASP 6.6.1", "values": {"magnetic order": "none", "net spin moment": 0.0}, "volume_above_measured_percent": 0.9}, {"method": "r²SCAN+D3", "program": "our DFT code", "values": {"magnetic order": "none", "net spin moment": 0.0}, "volume_above_measured_percent": -0.8, "vCPU_hours": 0.58, "longest_run": "Our DFT code, r²SCAN+D3 single point (28 atoms, 64 k-points, spin-polarised, light settings): 47 s on 16 vCPUs (Intel Xeon)"}, {"method": "r²SCAN+D4", "program": "our DFT code", "values": {"magnetic order": "none", "net spin moment": 0.0}, "volume_above_measured_percent": -0.1, "vCPU_hours": 0.51, "longest_run": "Our DFT code, r²SCAN+D4 single point (14 atoms, 7×7×7 k-mesh): 31 s on 4 vCPUs (Intel Xeon)"}, {"method": "r²SCAN+rVV10", "program": "our DFT code", "values": {"magnetic order": "none", "net spin moment": 0.0}, "volume_above_measured_percent": -0.4, "vCPU_hours": 0.57, "longest_run": "Our DFT code, r²SCAN+rVV10 single point (14 atoms, 5×5×5 k-mesh, spin-polarised, light settings): 31 s on 4 vCPUs (Intel Xeon)"}, {"method": "SCAN", "program": "VASP 6.6.1", "values": {"magnetic order": "none", "net spin moment": 0.0}, "volume_above_measured_percent": 0.5}], "hybrid functionals": [{"method": "B3LYP", "program": "our DFT code", "values": {"magnetic order": "none", "net spin moment": 0.0}, "volume_above_measured_percent": 5.0, "vCPU_hours": 3.1, "longest_run": "Our DFT code, B3LYP relaxation (14 atoms, 32 k-points, 5 steps): 2.2 min on 16 vCPUs (AMD EPYC)"}, {"method": "HSE06", "program": "our DFT code", "values": {"magnetic order": "none", "net spin moment": 0.0}, "volume_above_measured_percent": -0.5, "vCPU_hours": 2.9, "longest_run": "Our DFT code, r²SCAN+U single point (28 atoms, 64 k-points, spin-polarised, light settings): 1.8 min on 16 vCPUs (AMD EPYC)"}, {"method": "HSE06+D3", "program": "our DFT code", "values": {"magnetic order": "none", "net spin moment": 0.0}, "volume_above_measured_percent": -5.5, "vCPU_hours": 2.4, "longest_run": "Our DFT code, HSE06+D3 relaxation (14 atoms, 32 k-points, 5 steps): 2.4 min on 16 vCPUs (AMD EPYC)"}, {"method": "HSEsol", "program": "our DFT code", "values": {"magnetic order": "none", "net spin moment": 0.0}, "volume_above_measured_percent": -3.4, "vCPU_hours": 3.0, "longest_run": "Our DFT code, HSEsol relaxation (14 atoms, 32 k-points, 5 steps): 1.9 min on 16 vCPUs (AMD EPYC)"}, {"method": "PBE0", "program": "our DFT code", "values": {"magnetic order": "none", "net spin moment": 0.0}, "volume_above_measured_percent": -0.5, "vCPU_hours": 4.3, "longest_run": "Our DFT code, PBE0 relaxation (14 atoms, 32 k-points, 4 steps): 6.9 min on 16 vCPUs (AMD EPYC)"}, {"method": "r²SCAN0", "program": "our DFT code", "values": {"magnetic order": "none", "net spin moment": 0.0}, "volume_above_measured_percent": 0.3, "vCPU_hours": 3.0, "longest_run": "Our DFT code, r²SCAN0 relaxation (14 atoms, 32 k-points, 4 steps): 2.0 min on 16 vCPUs (AMD EPYC)"}, {"method": "r²SCANh", "program": "our DFT code", "values": {"magnetic order": "none", "net spin moment": 0.0}, "volume_above_measured_percent": 0.7, "vCPU_hours": 2.9, "longest_run": "Our DFT code, r²SCAN+U single point (28 atoms, 64 k-points, spin-polarised, light settings): 1.8 min on 16 vCPUs (AMD EPYC)"}]}, "without_a_value": [{"methods": ["OFR2 in VASP"], "why": "Our set-up doesn't run it."}]}